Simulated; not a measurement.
{"formula": "PO2F", "space_group": "P2_12_12_1", "property": "Seebeck coefficient against doping and temperature", "of": {"carriers": "holes"}, "method": {"name": "Boltzmann equation at a constant relaxation time, on HSE06's bands with spin–orbit coupling, as our own script fitted them to its levels and r²SCAN's", "program": "The DFT code and BoltzTraP2 26.3.1", "known_error": "In our only tests with gaps over 1 eV in r²SCAN, on three oxides and TiCoSb, whose gaps reach 2.2 eV, it fell short of all 14 measured coefficients, typically by a third. Our checks add no k-points between the lines that a note describes, so a value can occasionally be off by several times what they show, above all where many bands cross near an edge, as in a supercell."}, "notes": ["Each mass is that of one parabolic band with as many holes and the same conductivity or Seebeck coefficient.", "The values without an axis are for grains of all orientations side by side.", "While one sign of carrier conducts, the coefficient depends on how the relaxation time changes with energy, and not on its length. The second set of values has scattering in proportion to the density of states, which in doped crystals missed measurements by more, nearly always falling short, and sometimes had the wrong sign.", "Doping only moves the Fermi level in the static crystal's bands, which is crude at 10²¹ per cm³. Phonon drag and polarons are left out, and whether the crystal can be so doped or so heated isn't calculated.", "The remaining notes are on the crystal's structure and ground state.", "The gap in r²SCAN+rVV10 is typically 20 to 30% too narrow, by our tests."], "caution": "Some of these results are doubtful; see the notes after them.", "structure": {"cell": {"a": 4.597, "b": 4.745, "c": 8.902}, "sites": [["P", "4a", 0.3104, 0.1588, 0.0941], ["O", "4a", 0.134, 0.2812, 0.9558], ["O", "4a", 0.2365, 0.2608, 0.2421], ["F", "4a", 0.2192, 0.158, 0.5698]], "relaxed_in": "r²SCAN+rVV10", "starting_structure": "a calculated one from the Open Quantum Materials Database"}, "values": {"net_doping_per_cm3": [1e+18, 1e+19, 1e+20, 1e+21], "seebeck_coefficient_microvolt_per_K": {"300 K": [770, 571, 374, 185], "600 K": [843, 645, 447, 250], "900 K": [878, 680, 482, 284]}, "seebeck_coefficient_with_scattering_by_density_of_states_microvolt_per_K": {"300 K": [714, 516, 318, 129], "600 K": [800, 602, 404, 210], "900 K": [852, 654, 455, 260]}, "seebeck_coefficient_by_axis_microvolt_per_K": {"a": {"300 K": [766, 568, 370, 181], "600 K": [836, 638, 440, 243], "900 K": [866, 668, 470, 271]}, "b": {"300 K": [773, 575, 378, 190], "600 K": [841, 643, 444, 247], "900 K": [866, 667, 469, 270]}, "c": {"300 K": [769, 571, 373, 183], "600 K": [851, 652, 454, 259], "900 K": [897, 699, 501, 304]}}, "conductivity_over_relaxation_time_1e18_per_ohm_m_s": {"300 K": [0.0057, 0.057, 0.56, 5.3], "600 K": [0.004, 0.04, 0.4, 3.8], "900 K": [0.0031, 0.031, 0.31, 3.0]}, "conductivity_over_relaxation_time_by_axis_1e18_per_ohm_m_s": {"a": {"300 K": [0.0054, 0.054, 0.54, 5.0], "600 K": [0.0037, 0.037, 0.37, 3.5], "900 K": [0.0027, 0.027, 0.27, 2.6]}, "b": {"300 K": [0.0054, 0.054, 0.54, 5.1], "600 K": [0.0039, 0.039, 0.39, 3.7], "900 K": [0.0029, 0.029, 0.29, 2.8]}, "c": {"300 K": [0.0062, 0.062, 0.62, 5.8], "600 K": [0.0044, 0.044, 0.44, 4.2], "900 K": [0.0036, 0.036, 0.36, 3.5]}}, "fermi_level_below_the_valence_band_top_eV": {"300 K": [-0.17, -0.11, -0.05, 0.02], "600 K": [-0.4, -0.28, -0.16, -0.04], "900 K": [-0.65, -0.47, -0.29, -0.11]}, "conductivity_mass_in_electron_masses": {"300 K": [5.0, 5.0, 5.0, 5.3], "600 K": [7.0, 7.0, 7.0, 7.4], "900 K": [9.1, 9.1, 9.2, 9.5]}, "seebeck_mass_in_electron_masses": {"300 K": [8.5, 8.5, 8.5, 8.4], "600 K": [7.5, 7.5, 7.5, 7.3], "900 K": [6.6, 6.6, 6.6, 6.4]}, "highest_power_factor_over_relaxation_time_1e10_W_per_m_K2_s": {"300 K": 18, "600 K": 24, "900 K": 24}, "doping_at_that_power_factor_per_cm3": {"300 K": 1e+21, "600 K": 1e+21, "900 K": 1e+21}, "seebeck_coefficient_at_that_power_factor_microvolt_per_K": {"300 K": 185, "600 K": 250, "900 K": 284}, "gap_of_these_bands_eV": 7.71}, "ground_state": {"method": "r²SCAN+rVV10", "program": "dft", "energy_above_hull_meV_per_atom": 15, "magnetic_order": "none"}, "notes_on_the_results": {"notes": ["The bands are r²SCAN's, corrected by a fit to HSE06's own levels at 53 k-points. Near the edges the fit misses a point that is left out of it by about 1 meV, on average.", "The bands have a gap of 7.71 eV, against a gap of 6.48 eV in r²SCAN with spin–orbit coupling.", "Within 0.3 eV of their top, the valence bands have maxima at the zone-boundary point k = (0.5, 0.5, 0) (one valley, shared by 2 bands), at a point near k = (0, 0, 0.25) (2 valleys, in one spin–orbit branch, 0.06 eV lower), at Γ (one valley, in one spin–orbit branch, 0.08 eV lower), at the zone-boundary point k = (0, 0, 0.5) (one valley, 0.11 eV lower) and further off at other points. Here k is in the reciprocal axes of the conventional cell. Valleys with a barrier of under 15 meV between them count as one. Where the coupling parts the spins, a valley that is named for a point may lie beside it. Where two bands cross, the interpolation can make the crossing look like a valley.", "The sums count the calculated bands' states within 1.2 eV of the band edges, with BoltzTraP2's limit on the Fermi function's argument (fd._FD_XMAX) set to 60. For the second set, our script finds the mean squared velocity at each energy in bins of 0.005 meV, on up to eight randomly shifted k-meshes.", "BoltzTraP2 interpolated the bands from 421 k-points that symmetry leaves distinct, and misses further points near the edges by about 1 meV. The crystal's lattice planes lie up to 8.9 Å apart, so each k-point near a band edge was put on a line of 12 across the zone, at right angles to those planes. As a check, the sums were repeated with lines of half as many, and with a Fourier series that is smoother from one line to the next, each time with other random shifts. That changes the given tables of Seebeck coefficients and conductivities by 2% or less, with a coefficient's size taken as at least 86 μV/K and at most 500.", "The highest power factor is sought among the dopings of 10¹⁷ to 10²¹ per cm³ that give the coefficient the carriers' own sign, and leave the Fermi level within 0.5 eV of the gap. At 300, 600 and 900 K it is still rising at one of those limits.", "The remaining notes are on the crystal's structure and ground state.", "The crystal's relaxation moved far from the starting structure."]}, "run_times": {"this_property": ["r²SCAN single point, 2 runs (16 atoms): 11 s (48 k-points) and 25 s (192 k-points) on 4 vCPUs (AMD EPYC).", "r²SCAN single point with band energies (16 atoms, 48 k-points, bands at 84 k-points): 13 s on 16 vCPUs (AMD EPYC).", "r²SCAN single point with band energies (16 atoms, 48 k-points, bands at 19 k-points): 15 s on 4 vCPUs (AMD EPYC).", "r²SCAN+SOC single point with band energies, 4 runs (16 atoms, 48 k-points): from 17 s (bands at 25 k-points) to 23 s (bands at 111 k-points) on 16 vCPUs, summing to 79 s.", "Gaussian-process model of a hybrid's correction to the bands, 3 runs: 1 to 2 s each on 4 vCPUs (AMD EPYC), summing to 5 s.", "HSE06+SOC single point with band energies, 2 runs (16 atoms, 18 k-points, light settings): 79 s (bands at 20 k-points) and 88 s (bands at 25 k-points) on 16 vCPUs (AMD EPYC).", "r²SCAN+SOC single point with band energies, 2 runs (16 atoms, 48 k-points): 60 s (bands at 140 k-points) and 2.0 min (bands at 141 k-points) on 16 vCPUs (Intel Xeon).", "BoltzTraP2, band interpolation and Boltzmann transport, 3 runs (16 atoms, 20 bands): from 38 s (250 irreducible k-points) to 60 s (421 irreducible k-points) on 4 vCPUs (Intel Xeon), summing to 2.4 min.", "BoltzTraP2, band interpolation and search for valleys (16 atoms, 20 bands, 146 irreducible k-points): 4 s on 4 vCPUs (Intel Xeon).", "Together these used 2.2 vCPU-hours."]}}